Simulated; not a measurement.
{"material": "Pnma Cr₃C(001) on P6₃/mmc Re(10-11)", "family": "joints between two conductors", "design": {"substrate": "Re", "film": "Cr3C", "fit": 1}, "method": "One abrupt interface between two stoichiometric slabs in vacuum, at 0 K, with the film strained to the substrate. Each crystal was relaxed beforehand in r²SCAN+rVV10 in VASP. The learned potential PET-MAD ranked its faces and endings, and with D3 chose the arrangement, and but for a ferromagnet set the film's thinning and inner displacements and each slab's far face, which DFT holds as they are. r²SCAN+rVV10 in our DFT code (PAW, 480 eV, dipole correction) relaxed up to 6 Å on each side of the interface, and the same atoms of each slab alone, for up to three pairs of endings. The values are those of the pair with the highest work of separation less what its two cuts cost in the potential.", "check_against_measurements": {"summary": "The works were compared with published values for 30 pairs. The 6 pairs of solid elements, whose values rest on estimated surface energies, were 0.27 J/m² off (root mean square), but the 24 of a metal on a carbide, nitride or boride, mostly measured as liquid drops and then raised by 28% (the median by which the solid metals' calculated surface energies exceed their liquids' measured surface tensions), were 1.3 J/m² too high on average, and their differences hardly beat predicting none (1.15 against 1.26 J/m²). The work functions of 41 faces, nearly all of elements, were 0.31 eV off, and 0.11 eV too low on average. Works between other compounds, and the distance, are unchecked. About a fifth of the library was added after this comparison: most of its magnets, ordered alloys and semimetals, every crystal of over 24 atoms, and those with Pr, Nd or a noble gas.", "properties": {"work of separation": {"bar": "missed, with an error in a change of 1.18 J/m², against a bar of 0.45 and 1.44 for predicting no change", "least_change_taken_as_resolved": "1.45 J/m²"}, "contact potential": {"bar": "missed, with an error in a change of 0.41 eV, against a bar of 0.30 and 0.82 for predicting no change", "least_change_taken_as_resolved": "0.45 eV"}}}, "known_limit": "Where a line on other endings gives only their values, their warnings weren't printed. Such an ending may have a field, charge in its bands, next to no gap or rearranged atoms, as about half of those in a test of junctions did.", "warnings": ["Nothing tests whether the two crystals would react, or whether this interface could be grown. Other faces, endings or oxygen contents can give very different values."], "substrate": {"formula": "Re", "space_group": "P6_3/mmc", "lattice_lengths_A": [2.751, 2.751, 4.448], "face": "(10-11)", "cells_in_the_ending": 1, "outer_planes_before_relaxing": "Re, Re at 0.4 Å, Re at 2.1 Å, Re at 2.5 Å", "bare_work_function_eV": 5.13}, "film": {"formula": "Cr3C", "space_group": "Pnma", "lattice_lengths_A": [5.187, 6.558, 4.47], "face": "(001)", "cells_in_the_ending": 1, "outer_planes_before_relaxing": "Cr₃, Cr₃ at 0.8 Å, C at 1.2 Å, C at 1.9 Å", "bare_work_function_eV": 4.44}, "fit": "2 cells of Cr₃C(001) on 5 of Re(10-11), with [1-10] along [4-51-3], in 69.4 Å² and 156 atoms; the film is strained by +4.9% and −2.7% in the plane and −1.6% along its normal", "values": {"work_of_separation_J_per_m2": 6.81, "shortest_distance_across_A": 2.32, "contact_potential_eV": -0.69}, "standard_errors": {}, "definitions": {"work_of_separation_J_per_m2": "The energy to part the interface into two relaxed slabs, with the film still strained.", "shortest_distance_across_A": "The shortest distance between an atom of the substrate and one of the film.", "contact_potential_eV": "The film's work function less the substrate's, on the bare faces that join."}, "search": ["the learned potential PET-MAD, with D3's dispersion, relaxed 48 placings of 3 pairs of endings, and has a work of separation of 7.05 J/m² for this one", "Re ends, before relaxing and in one cell of its face, in Re, Re at 0.4 Å, Re at 2.1 Å, Re at 2.5 Å", "Cr₃C ends, before relaxing and in one cell of its face, in Cr₃, Cr₃ at 0.8 Å, C at 1.2 Å, C at 1.9 Å"], "other_endings": ["in the same DFT with Cr₃C ending in C, Cr₃ at 0.4 Å, Cr₃ at 1.2 Å, C at 1.6 Å, which ranks 0.37 J/m² behind: contact potential −0.47 eV and work of separation 6.13 J/m²", "in the same DFT with Cr₃C ending in C, C at 0.6 Å, Cr₃ at 1.0 Å, Cr₃ at 1.8 Å, which ranks 0.51 J/m² behind: contact potential −0.15 eV and work of separation 6.30 J/m²"], "bonding": "shortest distance across 2.32 Å (Cr–Re, the film's atom first); contacts within 1.17 times their covalent radii and 0.7 Å of both atoms' shortest: Cr–Re 51.9 per nm² at 2.32–3.06 Å", "structure": {"cell_A": [[-6.877, -5.046, 0.0], [6.877, -5.046, 0.0], [0.0, 0.0, 38.4]], "symbols": "Re Re Re Re Re Re Re Re Re Re Re Re Re Re Re Re Re Re Re Re Re Re Re Re Re Re Re Re Re Re Re Re Re Re Re Re Re Re Re Re Re Re Re Re Re Re Re Re Re Re Re Re Re Re Re Re Re Re Re Re C C Cr Cr Cr Cr Cr Cr C C Cr Cr Cr Cr Cr Cr C C Cr Cr Cr Cr Cr Cr C C Cr Cr Cr Cr Cr Cr C C Cr Cr Cr Cr Cr Cr C C Cr Cr Cr Cr Cr Cr C C Cr Cr Cr Cr Cr Cr C C Cr Cr Cr Cr Cr Cr C C Cr Cr Cr Cr Cr Cr C C Cr Cr Cr Cr Cr Cr C C Cr Cr Cr Cr Cr Cr C C Cr Cr Cr Cr Cr Cr", "substrate_atoms": 60, "positions_from_the_learned_potential_A": [[-2.75, -5.03, 6.76], [-2.74, -2.32, 7.04], [-4.13, -3.89, 8.75], [2.75, -6.21, 9.06], [-2.75, -2.78, 10.86], [4.13, -5.11, 11.22], [2.75, -6.71, 12.96], [-2.75, -4.0, 13.31], [4.11, -5.6, 15.01], [2.79, -7.96, 15.45], [-2.76, -4.6, 17.15], [4.26, -6.75, 17.51], [0.0, -5.03, 6.76], [0.01, -2.32, 7.04], [-1.37, -3.89, 8.75], [-1.37, -1.17, 9.06], [0.0, -2.78, 10.86], [-0.0, -0.07, 11.22], [-1.37, -1.65, 12.95], [-0.01, -3.99, 13.31], [0.01, -0.54, 15.03], [-1.37, -2.89, 15.41], [0.07, -4.53, 17.15], [-0.07, -1.71, 17.52], [2.75, -5.03, 6.76], [2.76, -2.32, 7.04], [1.38, -3.89, 8.75], [1.38, -1.17, 9.06], [2.75, -2.78, 10.86], [-4.13, -5.11, 11.22], [1.38, -1.65, 12.97], [2.75, -3.96, 13.29], [-4.16, -5.54, 15.04], [1.35, -2.88, 15.43], [2.78, -4.51, 17.17], [-4.2, -6.75, 17.5], [-5.5, -5.03, 6.76], [1.38, -7.37, 7.04], [0.0, -8.93, 8.75], [0.0, -6.21, 9.06], [1.38, -7.83, 10.86], [1.37, -5.11, 11.22], [-0.0, -6.69, 12.95], [1.37, -9.01, 13.3], [1.39, -5.55, 15.01], [0.05, -7.87, 15.42], [-5.58, -4.49, 17.26], [1.5, -6.77, 17.44], [5.5, -5.03, 6.76], [-1.37, -7.37, 7.04], [4.13, -3.89, 8.75], [-2.75, -6.21, 9.06], [-1.37, -7.83, 10.86], [-1.38, -5.11, 11.22], [-2.75, -6.68, 12.95], [-1.38, -9.03, 13.32], [-1.36, -5.6, 15.09], [-2.8, -7.82, 15.39], [5.45, -4.35, 16.91], [-1.29, -6.86, 17.76], [2.24, -6.55, 31.64], [-1.19, -2.77, 30.84], [2.24, -4.94, 30.79], [0.23, -1.44, 30.84], [4.27, -6.49, 30.85], [0.14, -3.91, 30.06], [-2.52, -3.91, 30.06], [2.24, -7.62, 30.13], [5.68, -5.41, 29.74], [-4.63, -4.27, 28.93], [-1.19, -2.14, 28.74], [0.92, -5.81, 28.73], [3.57, -5.81, 28.74], [0.93, -8.28, 27.86], [-3.31, -3.24, 27.87], [-1.19, -4.7, 27.86], [2.25, -6.76, 27.49], [-1.2, -2.94, 26.88], [2.27, -5.01, 26.51], [0.1, -1.44, 26.49], [4.37, -6.44, 26.5], [0.11, -3.96, 25.69], [-2.51, -3.92, 25.67], [2.27, -7.53, 25.66], [5.69, -5.46, 25.32], [-4.65, -4.23, 24.66], [-1.22, -2.16, 24.31], [0.93, -5.74, 24.29], [3.55, -5.77, 24.3], [0.92, -8.26, 23.49], [-3.33, -3.25, 23.47], [-1.2, -4.67, 23.46], [2.25, -6.76, 23.17], [-1.23, -2.93, 22.44], [2.19, -5.04, 22.07], [0.14, -1.44, 22.07], [4.32, -6.46, 22.09], [0.11, -3.89, 21.25], [-2.58, -3.91, 21.25], [2.22, -7.49, 21.31], [5.68, -5.43, 21.1], [-4.59, -4.23, 20.42], [-1.28, -2.02, 19.93], [0.7, -5.64, 19.72], [3.1, -5.9, 19.67], [0.86, -8.05, 19.38], [-3.67, -3.28, 19.0], [-1.29, -4.16, 19.14], [-4.64, -6.55, 31.64], [-1.19, -7.82, 30.84], [-4.63, -4.94, 30.79], [0.23, -6.49, 30.84], [-2.61, -6.49, 30.85], [0.14, -8.96, 30.06], [4.35, -3.91, 30.06], [2.24, -2.57, 30.13], [-1.19, -5.41, 29.74], [2.25, -4.27, 28.93], [-1.19, -7.18, 28.74], [0.92, -0.77, 28.73], [-3.31, -5.81, 28.74], [0.93, -3.24, 27.86], [3.57, -3.24, 27.87], [5.69, -4.7, 27.86], [2.25, -1.71, 27.49], [-1.2, -7.98, 26.88], [-4.61, -5.01, 26.51], [0.1, -6.48, 26.49], [-2.51, -6.44, 26.5], [0.11, -9.0, 25.69], [4.37, -3.92, 25.67], [2.27, -2.48, 25.66], [-1.19, -5.46, 25.32], [2.23, -4.23, 24.66], [-1.22, -7.21, 24.31], [0.93, -0.69, 24.29], [-3.33, -5.77, 24.3], [0.92, -3.25, 23.47], [3.54, -3.26, 23.46], [5.67, -4.69, 23.45], [2.22, -1.74, 23.15], [-1.25, -7.98, 22.41], [-4.63, -5.05, 22.14], [0.08, -6.42, 22.1], [-2.54, -6.42, 22.12], [0.15, -9.06, 21.36], [4.29, -4.05, 21.26], [2.24, -2.47, 21.27], [-1.24, -5.38, 20.84], [2.31, -4.19, 20.3], [-1.26, -7.31, 20.26], [-5.64, -5.73, 19.66], [-3.22, -5.8, 19.74], [1.17, -3.13, 19.05], [3.78, -3.33, 19.07], [5.85, -4.73, 19.18]], "relaxed_positions_A": [[-2.75, -5.03, 6.76], [-2.74, -2.32, 7.04], [-4.13, -3.89, 8.75], [2.75, -6.21, 9.06], [-2.75, -2.78, 10.86], [4.13, -5.11, 11.22], [2.75, -6.7, 12.98], [-2.75, -3.97, 13.31], [4.12, -5.55, 15.05], [2.78, -7.9, 15.44], [-2.77, -4.52, 17.13], [4.26, -6.72, 17.54], [0.0, -5.03, 6.76], [0.01, -2.32, 7.04], [-1.37, -3.89, 8.75], [-1.37, -1.17, 9.06], [0.0, -2.78, 10.86], [-0.0, -0.07, 11.22], [-1.38, -1.61, 12.96], [-0.0, -3.96, 13.31], [-0.0, -0.5, 15.07], [-1.38, -2.84, 15.4], [0.04, -4.48, 17.12], [-0.09, -1.71, 17.53], [2.75, -5.03, 6.76], [2.76, -2.32, 7.04], [1.38, -3.89, 8.75], [1.38, -1.17, 9.06], [2.75, -2.78, 10.86], [-4.13, -5.11, 11.22], [1.37, -1.65, 12.98], [2.76, -3.95, 13.29], [-4.14, -5.51, 15.03], [1.38, -2.83, 15.43], [2.79, -4.5, 17.21], [-4.19, -6.72, 17.5], [-5.5, -5.03, 6.76], [1.38, -7.37, 7.04], [0.0, -8.93, 8.75], [0.0, -6.21, 9.06], [1.38, -7.83, 10.86], [1.37, -5.11, 11.22], [-0.0, -6.66, 12.96], [1.37, -9.0, 13.3], [1.39, -5.51, 15.03], [0.04, -7.84, 15.42], [-5.57, -4.51, 17.21], [1.48, -6.75, 17.45], [5.5, -5.03, 6.76], [-1.37, -7.37, 7.04], [4.13, -3.89, 8.75], [-2.75, -6.21, 9.06], [-1.37, -7.83, 10.86], [-1.38, -5.11, 11.22], [-2.75, -6.67, 12.96], [-1.37, -9.0, 13.32], [-1.37, -5.59, 15.1], [-2.78, -7.82, 15.41], [5.46, -4.22, 17.05], [-1.33, -6.76, 17.72], [2.17, -6.54, 31.64], [-1.26, -2.76, 30.84], [2.18, -4.93, 30.79], [0.16, -1.43, 30.85], [4.2, -6.48, 30.85], [0.07, -3.9, 30.06], [-2.59, -3.9, 30.07], [2.18, -7.61, 30.14], [5.62, -5.41, 29.75], [-4.7, -4.26, 28.94], [-1.26, -2.13, 28.74], [0.85, -5.81, 28.73], [3.5, -5.81, 28.75], [0.86, -8.27, 27.86], [-3.37, -3.23, 27.87], [-1.26, -4.7, 27.87], [2.18, -6.75, 27.49], [-1.27, -2.93, 26.88], [2.2, -5.0, 26.52], [0.04, -1.43, 26.5], [4.3, -6.44, 26.51], [0.04, -3.95, 25.69], [-2.58, -3.91, 25.68], [2.2, -7.52, 25.67], [5.62, -5.45, 25.32], [-4.72, -4.22, 24.67], [-1.29, -2.15, 24.32], [0.87, -5.73, 24.3], [3.48, -5.76, 24.31], [0.85, -8.25, 23.5], [-3.4, -3.24, 23.48], [-1.28, -4.67, 23.47], [2.17, -6.75, 23.16], [-1.3, -2.92, 22.45], [2.13, -5.01, 22.08], [0.08, -1.43, 22.09], [4.23, -6.46, 22.1], [0.05, -3.9, 21.26], [-2.64, -3.91, 21.25], [2.16, -7.46, 21.3], [5.59, -5.4, 21.23], [-4.72, -4.18, 20.4], [-1.33, -2.06, 19.99], [0.76, -5.58, 19.62], [3.02, -5.85, 19.67], [0.7, -8.18, 19.23], [-3.72, -3.23, 19.0], [-1.3, -4.17, 19.14], [-4.7, -6.54, 31.64], [-1.26, -7.81, 30.84], [-4.7, -4.93, 30.79], [0.16, -6.48, 30.85], [-2.68, -6.48, 30.85], [0.07, -8.95, 30.06], [4.29, -3.9, 30.07], [2.18, -2.56, 30.14], [-1.26, -5.41, 29.75], [2.18, -4.26, 28.94], [-1.26, -7.17, 28.74], [0.85, -0.76, 28.73], [-3.37, -5.81, 28.75], [0.86, -3.23, 27.86], [3.5, -3.23, 27.87], [5.62, -4.7, 27.87], [2.18, -1.7, 27.49], [-1.27, -7.97, 26.88], [-4.68, -5.0, 26.52], [0.04, -6.47, 26.5], [-2.57, -6.44, 26.51], [0.04, -8.99, 25.69], [4.3, -3.91, 25.68], [2.2, -2.47, 25.67], [-1.26, -5.45, 25.32], [2.16, -4.22, 24.67], [-1.29, -7.2, 24.32], [0.87, -0.68, 24.3], [-3.4, -5.76, 24.31], [0.85, -3.23, 23.49], [3.48, -3.23, 23.47], [5.61, -4.68, 23.44], [2.16, -1.71, 23.16], [-1.28, -7.93, 22.42], [-4.7, -5.01, 22.12], [0.04, -6.4, 22.09], [-2.61, -6.42, 22.1], [0.08, -9.04, 21.34], [4.25, -4.0, 21.28], [2.17, -2.44, 21.3], [-1.29, -5.38, 20.87], [2.24, -4.15, 20.33], [-1.27, -7.27, 20.18], [-5.61, -5.76, 19.64], [-3.3, -5.74, 19.71], [1.13, -3.12, 19.05], [3.72, -3.25, 19.15], [5.75, -4.89, 19.26]], "largest_force_eV_per_A": 0.077}, "run_times": ["structure search with the learned potential PET-MAD and D3 (156 atoms): 367 s on 16 vCPUs (AMD EPYC).", "r²SCAN+rVV10 relaxation of a slab in our DFT code, 8 runs (60 to 156 atoms): 133 to 628 s each on 16 vCPUs (AMD EPYC, Intel Xeon).", "r²SCAN+rVV10 single point of a slab in our DFT code, 7 runs (60 to 156 atoms): 61 to 444 s each on 16 vCPUs (AMD EPYC)."]}